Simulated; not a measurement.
{"fragment": "Ti(CH2)", "formula": "TiCH2", "face": "C54-TiSi₂(131)", "about": "Part of a network of reactions for the thermal atomic layer deposition of TiSi2 on itself. The slab was cut from the crystal at rev-vdW-DF2's lattice (a = 4.805, b = 8.267, c = 8.541 Å), and is 7.5 Å thick, with its lowest 50% of atoms held and Si and Ti outermost. In rev-vdW-DF2 its surface energy is 10% above that of the lowest face that was tried, (111), at chemical potentials midway between those of the film's equilibria with its two neighbouring solids. In rev-vdW-DF2's tests of this slab with Cl, CO and an adatom, a finer k-mesh than the energies' moved an energy of adsorption by up to 0.01 eV (0.8%), a wider cell (where the site was the same) by 0.008 eV (0.5%), and more held layers by 0.01 eV (0.7%), where the percentages are of those energies' mean size. By rev-vdW-DF2's static energies this ending would take up more Si even at the film's Si-poor limit, so a lone fragment here binds to a face that would probably be partly covered. The film is taken to be this form of the crystal, though it may grow in another, or be amorphous.", "method": "Plane-wave PAW DFT. rev-vdW-DF2 made the structures and vibrations, from starts that learned potentials proposed, and r²SCAN+rVV10, optB88-vdW and RPBE are single points on those structures. optB88-vdW is close kin to rev-vdW-DF2, so their agreement shows little, and RPBE has no dispersion, so it binds large fragments too weakly. A star marks what is adsorbed. Each fragment is alone in its cell on a clean face, where a film that grows is crowded and rough. Energies are electronic, with no zero-point energy unless they say so. The slab is Ti24Si48, with its lowest 36 atoms held, in a cell of 1.11 nm² by 22.5 Å, with a dipole correction. Its k-mesh is 2×2 shifted for structures and 3×3 shifted for energies, which are extrapolated from a Gaussian smearing of 0.2 eV. Each energy had a search for lower electronic states. rev-vdW-DF2's also tested for a magnet, and the other methods have spin only where it found one. Free molecules and solids were relaxed in rev-vdW-DF2 too, in cells and meshes of their own, and each method has one cutoff for them and the slab. Atoms count as bonded within 1.22 times the sum of their covalent radii plus 0.1 Å, and hollows of different stacking aren't told apart. Wavenumbers are with the slab held still, so by the reduced mass the stretch of a bond to one of its atoms is too low, by up to about half where that atom is much the lighter.", "search": "The learned potential PET-MAD relaxed 40 starts, which were made by docking it at random sites. It then tried 16 changes to the lowest. Another learned potential relaxed 96 more starts. DFT relaxed 5 of the proposed structures.", "known_errors": ["Against 9 binding energies of H, O and small molecules on Ru, Rh and Ir, derived from measurements, the mean absolute error was 0.33 eV (29% of the mean size) in rev-vdW-DF2, 0.49 (43%) in r²SCAN+rVV10, 0.33 (29%) in optB88-vdW and 0.29 (25%) in RPBE. In rev-vdW-DF2, all of them were too strong. RPBE's error is mostly that of NH₃ and two alkanes, which it binds too weakly or not at all. In rev-vdW-DF2, 7 differences between them of over 0.2 eV (0.61 on average) were 25% off, and 100% had the right sign. So rev-vdW-DF2 missed our pass mark (0.2 eV and 25%, with differences under 50% off and 85% right in sign). Trends between faces are barely tested. No measured case had a halogen, a precursor or a large ligand, or was on Mo or a compound.", "In all 26 whole reactions that were checked against tabulated enthalpies (of metal halides, carbonyls and RuO₄), all four methods put the way from the gaseous precursor to the film too far uphill, by a mean 1.6 to 1.9 eV a molecule (47% to 57% of the mean size). Their spread doesn't show this error, and how it's shared among the steps is unknown.", "A random 75 early fragments were searched again, about three times as hard and from another seed. In rev-vdW-DF2 that found a state over 0.1 eV lower (3% of a mean formation energy) in 6 of them, by at most 0.8 eV. The larger ones among them had had about 50 to 65 starts on PET-MAD, where later ones have 112."], "formation_energy_eV": {"reaction": "Ti(solid) + CH4(g) → Ti(CH2)* + H2(g)", "rev-vdW-DF2": 0.73, "r²SCAN+rVV10": 0.65, "optB88-vdW": 0.74, "RPBE": 1.19, "range": "0.54 eV, 65% of their mean size (0.09 eV without RPBE)", "signs": "agree"}, "in_rev-vdW-DF2": {"bonded": "Ti to 3 Si and 2 Ti; C to 1 Si and 1 Ti", "bonds_to_the_slab_Å": {"Ti1–Si(s)": [2.39, 2.41, 2.5], "Ti1–Ti(s)": [2.73, 3.4], "C2–Si(s)": [1.93], "C2–Ti(s)": [2.36]}, "own_bonds_Å": {"Ti1–C2": 2.29, "C2–H3": 1.1, "Ti1–H4": 2.1, "C2–H4": 1.14}, "bader_charge_e": -0.11, "bader_charges_e": {"Ti1": 1.08, "C2": -1.12, "H3": 0.03, "H4": -0.09}, "work_function_eV": {"clean": 4.38, "with_it": 3.86}, "d_band_centre_of_the_bonded_atoms_when_clean_eV": 1.26, "largest_move_of_a_slab_atom_Å": 0.38, "wavenumbers_cm-1": "171 232 241 255 367 485 541 717 826 1324 2617 2983", "poses_and_their_eV_above_it_on_the_structures_mesh": [["Ti to 3 Si and 2 Ti; C to 1 Si and 1 Ti", 0.0], ["Ti to 4 Si and 2 Ti; C to 1 Ti", 0.06], ["Ti to 4 Si and 1 Ti; C to 1 Si and 1 Ti", 0.08], ["Ti to 2 Si and 3 Ti; C to 1 Si and 1 Ti", 0.13], ["Ti to 3 Si and 2 Ti; C to 1 Ti", 0.17]], "structure_Å": "Ti1 0.00 0.00 1.12; C2 -1.76 -1.43 1.44; H3 -2.62 -1.46 2.12; H4 -0.86 -1.64 2.10; Ti(s) 0.41 0.63 -2.19; Ti(s) -2.16 -0.20 -0.54; Si(s) 0.42 -1.45 -0.76; Si(s) 2.20 0.61 0.12; Si(s) -0.82 1.93 -0.02; Si(s) -1.57 -2.78 0.07"}, "run_times": ["a search for a fragment's poses with the learned potential PET-MAD (76 atoms): 196 s on 16 vCPUs (Intel Xeon).", "relaxations with a learned potential, and not DFT (76 atoms): 17 s on one shared H100.", "rev-vdW-DF2 relaxation of a slab, 6 runs (72 to 76 atoms): 31 to 245 s each on 16 vCPUs (AMD EPYC, Intel Xeon).", "rev-vdW-DF2 single point on a slab, with a search for lower electronic states, 4 runs (72 to 76 atoms): 17 to 322 s each on 16 vCPUs (AMD EPYC, Intel Xeon).", "r²SCAN+rVV10 single point on a slab, with a search for lower electronic states, 2 runs (72 to 76 atoms): 97 to 140 s each on 16 vCPUs (AMD EPYC, Intel Xeon).", "optB88-vdW single point on a slab, with a search for lower electronic states, 2 runs (72 to 76 atoms): 41 to 45 s each on 16 vCPUs (AMD EPYC).", "RPBE single point on a slab, with a search for lower electronic states, 2 runs (72 to 76 atoms): 38 to 50 s each on 16 vCPUs (Intel Xeon).", "rev-vdW-DF2 force constants of an adsorbate by finite differences in the DFT code (76 atoms): 231 s on 16 vCPUs (AMD EPYC)."]}